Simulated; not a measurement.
{"formula": "Rb2SnTe2S", "space_group": "P-1", "property": "effective masses", "method": {"name": "r²SCAN+rVV10 without spin–orbit coupling or phonons, as the bare bands' conductivity masses, averaged over each edge's carriers at 300 K", "program": "The DFT code and BoltzTraP2 26.3.1", "known_error": "In our tests against HSE06 with spin–orbit coupling, r²SCAN's mean masses were 8% off for the electrons of 12 semiconductors and 13% off for the holes of nine, which were mostly too light."}, "notes": ["A carrier's mass is the harmonic mean over directions.", "The distance to the next band is the least at one k-point, among the states within 0.1 eV of the edge.", "Spin–orbit coupling on its heavy atoms can change the masses markedly.", "Coordinates of k are in the reciprocal axes of the conventional cell.", "The remaining notes are on the crystal's structure and ground state.", "The gap in r²SCAN+rVV10 is typically 20 to 30% too narrow, by our tests."], "structure": {"cell": {"a": 7.358, "b": 8.203, "c": 9.031, "alpha": 77.39, "beta": 71.83, "gamma": 68.34}, "sites": [["Rb", "2i", 0.094, 0.1778, 0.1522], ["Rb", "2i", 0.3327, 0.5718, 0.3286], ["Sn", "2i", 0.3711, 0.0506, 0.6851], ["Te", "2i", 0.1554, 0.3857, 0.737], ["Te", "2i", 0.3879, 0.7905, 0.9242], ["S", "2i", 0.2837, 0.9598, 0.4766]], "relaxed_in": "r²SCAN+rVV10", "starting_structure": "a calculated one from the Open Quantum Materials Database"}, "values": {"electron_mass_mₑ": 0.73, "electron_masses_by_direction_mₑ": {"at 22° from [01−1]": 0.47, "at 26° from the normal to the bc plane": 0.9, "at 9° from [101]": 1.2}, "electron_density_of_states_mass_mₑ": 0.68, "effective_density_of_conduction_states_at_300_K_per_cm3": 1.4e+19, "conduction_bottom_at": "Γ", "distance_to_the_next_conduction_band_eV": 0.23, "hole_mass_mₑ": 2.1, "hole_masses_by_direction_mₑ": {"at 4° from a": 1.1, "at 21° from the normal to the ab plane": 2.9, "at 14° from the normal to the ac plane": 6.1}, "hole_density_of_states_mass_mₑ": 3.0, "effective_density_of_valence_states_at_300_K_per_cm3": 1.3e+20, "valence_top_at": "zone-boundary point k = (0, 0, 0.5)", "distance_to_the_next_valence_band_eV": 0.02}, "ground_state": {"method": "r²SCAN+rVV10", "program": "dft", "energy_above_hull_meV_per_atom": 17, "magnetic_order": "none"}, "run_times": {"this_property": ["r²SCAN+rVV10 single point with band energies, 5 runs (12 atoms, 3×3×3 k-mesh): from 14 s (bands at 62 k-points) to 51 s (bands at 320 k-points) on 16 vCPUs (Intel Xeon), summing to 2.4 min.", "BoltzTraP2, band interpolation and Boltzmann transport (12 atoms, 7 bands, 590 irreducible k-points): 5 s on 4 vCPUs (AMD EPYC).", "Together these used 38 vCPU-minutes."]}}